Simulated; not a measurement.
{"formula": "Mg3NiAg2", "space_group": "P4/mmm", "property": "orbital make-up of the electronic states", "method": {"name": "r²SCAN, with Löwdin's projections of the states", "program": "our DFT code", "known_error": "In our tests on 61 crystals, our DFT code and VASP agreed within 0.05 eV on a centre and 1 point on a share nine times in ten, but another choice of orbitals often changes a share by 10 to 60% of itself, and typically moves a centre by 0.1 eV, or by 0.3 for an early metal's d and 0.7 for a metal's p."}, "notes": ["Our DFT code projects the states on free atoms' orbitals, made orthogonal by Löwdin's method, and our own script averages over energy, so counts and shares are approximate.", "A shell's centre is the mean energy of the middle 80% of its filled states, over all its element's atoms, and its marks are the means around their 10% and 90% points. Its count includes its share of the bonds, so a formally empty shell has one too.", "Energies are from the Fermi level, and states are counted down to −12 eV. A shell may have gaps between its marks, so its centre is a mean and needn't be a level. Weight in a distant band can pull a mark far out, and the centre too.", "Densities of states are of both spins, and are converged to about 5%, except beside narrow peaks and in dips. Those at the Fermi level are averaged over about 0.1 eV, so beside a steep edge they take in its tail."], "caution": "Some of these results are doubtful; see the notes after them.", "values": {"filled_shells": {"Ni 3d": {"electrons_per_atom": 9.1, "centre_eV": -1.65, "lower_mark_eV": -2.5, "upper_mark_eV": -1.0}, "Ag 4d": {"electrons_per_atom": 9.9, "centre_eV": -5.4, "lower_mark_eV": -6.1, "upper_mark_eV": -4.6}}, "states_at_the_fermi_level_per_eV_per_atom": 0.38, "mean_states_per_eV_per_atom_in_ranges_from_the_fermi_level": {"−1.5 to 0 eV": 0.68, "−0.3 to 0 eV": 0.33, "0 to 0.3 eV": 0.36, "0 to 1.5 eV": 0.29}, "shares_at_the_fermi_level_percent": {"Ni 3d": 32, "Ag 4d": 2, "the rest": 65}, "states_at_the_fermi_level_per_eV_per_atom_of_its_element": {"Ni 3d": 0.73, "Ag 4d": 0.028}}, "structure": {"cell": {"a": 3.139, "c": 10.109}, "sites": [["Mg", "1a", 0, 0, 0], ["Mg", "2g", 0, 0, 0.3557], ["Ni", "1d", 0.5, 0.5, 0.5], ["Ag", "2h", 0.5, 0.5, 0.1804]], "relaxed_in": "r²SCAN", "starting_structure": "a calculated one from the Alexandria database"}, "ground_state": {"method": "r²SCAN", "program": "our DFT code", "energy_above_hull_meV_per_atom": 34, "magnetic_order": "antiferromagnetic", "kind_of_order_is_decided_in_this_method": false}, "notes_on_the_results": {"notes": ["Within 1.5 eV of the Fermi level the density of states, per eV and atom and averaged over about 0.1 eV, is highest (1.68) at the lower end of that range. Within 1.5 eV of the Fermi level it is lowest (0.24) at the upper end of that range.", "The rest of the states lies in shells that aren't named, such as most elements' outer s, or in no orbital, as between the atoms. At the Fermi level it is so large that the named shells are a poor description. Most metals' empty p shells aren't projected on, so their neighbours' counts and shares take in part of that weight.", "The remaining notes are on the crystal's structure and ground state.", "The magnetic order is undecided, since the lowest states are too close to rank with confidence. DFT often gives a metal weak moments that the real one lacks, so this one's may not be real."]}, "run_times": {"this_property": ["Our DFT code, r²SCAN single point with density of states (12 atoms, 363 k-points, 1,764-point k-mesh for the density of states, spin-polarised): 35 s on 16 vCPUs (AMD EPYC)."]}}